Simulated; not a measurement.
{"formula": "Er2HfS5", "space_group": "Pnma", "property": "point defect", "of": {"defect": "interstitial Er"}, "method": {"name": "r²SCAN supercell at one k-point, searched from several starting structures in PBEsol, corrected for its size, and set against HSE06's band edges, with the 4f electrons of Er held in the core, as many as Er³⁺ has", "program": "VASP 6.6.1, with our DFT code for the band edges and the permittivity, and pydefect 0.10.1 for the correction", "known_error": "This sort of defect wasn't checked systematically, but donors' levels deeper than 0.1 eV were 0.4 eV from measured ones on average, and anion vacancies' 0.6 eV; any level at which the 4f shell of Er gains or loses an electron is missing, and so is any charge that needs one; formation energies were 0.5 eV off for Schottky and Frenkel pairs, nearly all in halides, and a like calculation of neutral oxygen vacancies was 0.8 eV off."}, "notes": ["Charges from +3 to −1 were calculated, in a supercell of 64 atoms whose images lie 10.5 Å apart. There, at one mean-value k-point, away from Γ, VASP relaxed 14 defect structures with PBEsol, and then, with r²SCAN, the best at each charge that the defect held. A relaxation stops, often at its first step in the second functional, once it is predicted to gain under 4 meV more in the first or 8 meV in the second, and that gain is counted. One that runs out of steps may have up to 50 meV left. The size correction (after Kumagai and Oba) uses a static permittivity of 16.8 to 19.1 by axis.", "Each charge's spin was chosen at a k-point that splits degenerate levels, and in PBEsol unless another came close there, so a higher one may be the true one. Only its likeliest places were calculated, so a lower one may have been missed. Only the nearest neighbours are listed, so longer bonds may be left out.", "The remaining notes are on the crystal's structure and ground state.", "Er is calculated as trivalent, with its 4f electrons held in the core, so their moment and levels are left out. Its PAW file is pslibrary's, regenerated with an added f projector that was set by agreement with VASP.", "The gap in r²SCAN is typically 20 to 30% too narrow, by our tests.", "The ground state's values with spin–orbit coupling are our DFT code's without it, plus the changes that VASP finds in r²SCAN, since our DFT code can't add it with our PAW files that hold 4f electrons in the core."], "caution": "Some of these results are doubtful; see the notes after them.", "values": {"host_band_gap_eV": 2.08, "stable_charges": null, "transition_levels": [{"charges": "+3/+2", "above_valence_band_eV": null, "below_conduction_band_eV": null}, {"charges": "+2/+1", "above_valence_band_eV": null, "below_conduction_band_eV": null}, {"charges": "+1/0", "above_valence_band_eV": null, "below_conduction_band_eV": null}], "formation_energy_with_fermi_level_at_valence_band_top_eV": {"+3": 0.88, "+2": null, "+1": 4.15, "0": null}, "formation_energy_with_fermi_level_in_mid_gap_eV": null, "growth_for_these_energies": {"favours_the_defect": "most", "chemical_potentials_from_elements_at_0_K_eV": {"Er": -3.13}, "in_equilibrium_with": ["the phases into which the crystal would decompose, in its place", "solid HfS₂ from the Materials Project", "solid ErHf₄S₈ (structure by analogy)"]}, "opposite_growth": {"chemical_potentials_from_elements_at_0_K_eV": {"Er": -5.91}, "in_equilibrium_with": ["the phases into which the crystal would decompose, in its place", "solid Er₂S₃ (structure by analogy)", "solid HfS₂ from the Materials Project", "solid HfS₃ from the Materials Project"], "adds_to_formation_energy_eV": 2.78}, "unpaired_electrons_outside_4f_shells": {"+3": 0, "+2": 1, "+1": 2}}, "structure": {"cell": {"a": 11.498, "b": 7.657, "c": 7.207}, "sites": [["Er", "8d", 0.1793, 0.003, 0.0191], ["Hf", "4c", 0.4951, 0.25, 0.0757], ["S", "4c", 0.2078, 0.25, 0.3081], ["S", "4c", 0.3193, 0.25, 0.8299], ["S", "4c", 0.497, 0.25, 0.4485], ["S", "8d", 0.0956, 0.036, 0.6598]], "relaxed_in": "r²SCAN", "starting_structure": "a calculated one from the Materials Project"}, "ground_state": {"method": "r²SCAN", "program": "our DFT code", "energy_above_hull_meV_per_atom": 25, "magnetic_order_without_4f_moments": "none"}, "notes_on_the_results": {"notes": ["Aligned by the mean electrostatic potential, HSE06's valence-band top lies 0.35 eV below r²SCAN's, and its conduction-band bottom 0.12 eV above r²SCAN's, whose gap is 1.60 eV with the supercell's settings. These values leave out spin–orbit coupling, which narrows the ground state's gap by 0.05 eV. The 4f electrons of Er are held in the core, so any band edge, level or trapping that they would bring is left out. Unless it is said below, a deep level stays put while those edges move, so its depth changes by that edge's shift.", "The charges' crossing (+3/+1) lies 1.63 eV above the valence-band top. The level (+1/0) isn't given: a further electron may well be held like the one before it, but this method can't show how deeply. It isn't known whether the defect can turn negative. At a charge of +1 the electron has a wide orbital made of the band's own states, so that electron's energy is counted from the conduction-band bottom, and moves with it from r²SCAN to HSE06.", "At a charge of +3, it has 5 S at 2.35 to 2.74 Å, and one Er atom has moved 0.7 Å away from it. At a charge of +1, with two unpaired electrons and 53% of the atoms' spin on two Er and one Hf, it has 6 S at 2.41 to 2.83 Å and 1 Er at 2.89 Å. At a charge of +2 the defect has the localised electron. 33% of its orbital is on one Er, with 18% on another Er and 22% in all on two Hf nearby. The first Er's 6 bonds to S, of 2.35 to 2.88 Å, change by between −0.03 and +0.11 Å.", "These energies put the crystal 25 meV per atom above its competing phases of other formulas, which is within the functional's error, so it is taken as level with them, which narrows the chemical potentials' range or fixes them. From its element at 0 K, whatever else that would form, it costs 3.13 eV less.", "The following capture's numbers are only for information, and aren't settled, since the energy of one of its two charges isn't. At a charge of +2 the defect can capture a hole from the valence-band top, which frees 1.28 eV. The atoms then move, by 3.1 amu^½ Å in mass-weighted distance, and give 0.29 eV to phonons, so the emission peaks at 0.99 eV. Of that relaxation, 0.12 eV is the correction for the cell's size, mostly for the ions' polarisation beyond it. The motion and its forces are only those within the cell. By the forces that set off that motion, the phonons' mean energy is 27 meV, and so the Huang–Rhys factor is 11. That makes the band 0.21 eV wide at half its height in the cold, and 0.30 eV at 300 K. The two states' parabolas cross 0.85 eV up, which is the classical barrier to capture without light. Any error in HSE06's gap passes into these energies.", "These further numbers aren't settled. By r²SCAN's own states, at +3, +2, +1, 0 and −1, without the trapped one, (+1/0) lies 0.10 eV inside the conduction band. A carrier in a wide orbital is counted from its band edge there, and moves with it from r²SCAN to HSE06. The energy of so spread an electron depends on the cell. At its one k-point, the perfect crystal's lowest empty level lies 0.18 eV above the conduction-band bottom.", "At a charge of +2 the electron is loosely trapped. In our tests such ones came out up to 1.1 eV deeper than in HSE06, so that charge's energy and levels aren't settled. That charge may be the lowest in mid-gap, so the energy there isn't settled.", "These numbers aren't settled, and are only for information. The charges that came out stable are +3, +2, +1 and 0. With the Fermi level at the valence-band top, the formation energy came out at 2.16 eV at a charge of +2 and 6.19 eV or less at 0. A bound isn't a run's energy, but that of the next charge with a weakly bound carrier added. A localised carrier's energy is from an orbital of the distorted cell without it, and moves with its band edge from r²SCAN to HSE06. Counted from the valence-band top, the runs put the level (+3/+2) at 1.28 eV and the level (+2/+1) at 1.99 eV. In mid-gap the formation energy came out at 4.00 eV."]}, "run_times": {"this_property": ["Our DFT code, r²SCAN single point (32 atoms, 18 k-points): 33 s on 4 vCPUs (Intel Xeon).", "Our DFT code, HSE06 single point (32 atoms, 18 k-points): 3.0 min on 32 vCPUs (Intel Xeon).", "Our DFT code, r²SCAN single point with band energies (32 atoms, 32 k-points, bands at 4 k-points): 16 s on 16 vCPUs (AMD EPYC).", "Our DFT code, r²SCAN DFPT Γ-point phonons, permittivity and Born charges with their ground state (32 atoms, 24 k-points, 144-point k-mesh for the field's response in a reduced basis): 31 min on 16 vCPUs (AMD EPYC).", "pydefect, finite-size charge corrections, 22 runs: 2 to 8 s each on 4 vCPUs (AMD EPYC), summing to 78 s.", "Its runs, timed or not, include those on the perfect crystal, and any on an element, but not those behind its hull of competing phases."]}}